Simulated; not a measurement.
{"formula": "ScAl3N4", "space_group": "Cm", "property": "point defect", "of": {"defect": "Zr on Sc's site"}, "method": {"name": "HSE06 supercell at one k-point, with the atoms held where r²SCAN left them after a search in PBEsol, and corrected for its size", "program": "VASP 6.6.1, with our DFT code for the band gap and the permittivities, and pydefect 0.10.1 for the correction", "known_error": "Twenty donors' levels were 0.13 eV from measured ones on average, but the eight deeper than 0.1 eV were 0.3 off and the worst 1.2."}, "notes": ["Charges from +1 to −3 were calculated, in a supercell of 72 atoms whose images lie 9.6 Å apart. There, at one mean-value k-point, away from Γ, VASP relaxed 18 defect structures with PBEsol, and then, with r²SCAN, the best at each charge that the defect held. A relaxation stops, often at its first step in the second functional, once it is predicted to gain under 4 meV more in the first or 8 meV in the second, and that gain is counted. One that runs out of steps may have up to 50 meV left. The size correction (after Kumagai and Oba) uses a static permittivity of 9.0 to 10.9 by axis.", "Where Zr has a partly filled d or f shell, its levels are less sure, since its structures and spins are r²SCAN's, and a hybrid too can misplace such a shell.", "Only the nearest neighbours are listed, so longer bonds may be left out.", "The remaining notes are on the crystal's structure and ground state.", "The gap in r²SCAN is typically 20 to 30% too narrow, by our tests."], "caution": "Some of these results are doubtful; see the notes after them.", "values": {"host_band_gap_eV": 5.03, "stable_charges": [1, 0], "further_charges_may_be_stable": true, "transition_levels": [{"charges": "+1/0", "above_valence_band_eV": 4.35, "below_conduction_band_eV": 0.68}]}, "structure": {"cell": {"a": 11.564, "b": 3.205, "c": 5.596, "beta": 118.94}, "sites": [["Sc", "2a", 0, 0, 0], ["Al", "2a", 0.2402, 0, 0.8994], ["Al", "2a", 0.4946, 0, 0.4882], ["Al", "2a", 0.7479, 0, 0.4151], ["N", "2a", 0.052, 0, 0.6956], ["N", "2a", 0.3007, 0, 0.2941], ["N", "2a", 0.5628, 0, 0.2479], ["N", "2a", 0.7946, 0, 0.7943]], "relaxed_in": "r²SCAN", "starting_structure": "an ordered model of a disordered alloy, made by putting other elements into a structure from the Materials Project or the Crystallography Open Database and relaxing it with the learned potential PET-OMat"}, "ground_state": {"method": "r²SCAN", "program": "our DFT code", "energy_above_hull_meV_per_atom": 157, "magnetic_order": "none"}, "notes_on_the_results": {"notes": ["VASP then ran HSE06 on four of the defect's structures and on the perfect cell, with the atoms held. Those are the states that were stable in r²SCAN or might become so, and the hybrid hasn't tested any other charge. The valence-band top is the perfect cell's highest level, moved by r²SCAN's step from its k-point to the true top, and the gap of 5.0 eV is HSE06's by our DFT code.", "As the Fermi level rises through the gap, the defect's charge goes from +1 to 0. (+1/0) lies 4.35 eV above the valence-band top and 0.68 eV below the conduction-band bottom. No negative state was found to be stable in the gap (but no starting structure put a second electron into the first one's distortion).", "Counting from the valence-band top, the study from r²SCAN's energies, in the same gap, has (+1/0) at 4.06 eV. That study's energy at a charge of 0 isn't plain r²SCAN's, whose self-interaction tends to spread a carrier. The trapped electron's energy is taken from its orbital, as calculated in the same structure without that carrier.", "At a charge of +1, it has 4 N at 2.01 to 2.08 Å, where Sc had 4 N at 2.01 to 2.08 Å. At a charge of 0, with one unpaired electron and 73% of the atoms' spin on one Zr and one Sc, it has 4 N at 2.04 to 2.09 Å, where Sc had 4 N at 2.01 to 2.08 Å.", "With self-interaction taken out, the study in r²SCAN traps an electron 0.97 eV from the conduction-band bottom, at a charge of 0. Methods can differ by half an eV or more on such a carrier, even on one structure.", "HSE06 often makes so wide a gap too narrow, by a few tenths of an eV or, in the widest, by over 2 eV, so levels may lie further from one edge or both than is given, and one just inside the true gap may be missed."]}, "run_times": {"this_property": ["Our DFT code, r²SCAN single point (8 atoms, 96 k-points): 5 s on 4 vCPUs (AMD EPYC).", "Our DFT code, HSE06 single point with band energies (8 atoms, 72 k-points, bands at 6 k-points): 33 s on 16 vCPUs (AMD EPYC).", "Our DFT code, r²SCAN single point with band energies (8 atoms, 225 k-points, bands at 4 k-points): 9 s on 4 vCPUs (AMD EPYC).", "Our DFT code, r²SCAN DFPT Γ-point phonons, permittivity and Born charges with their ground state (8 atoms, 96 k-points, further k-points of its own for the field's response): 12 s on 16 vCPUs (AMD EPYC).", "pydefect, finite-size charge corrections, 26 runs: 2 to 3 s each on 4 vCPUs, summing to 60 s.", "Its runs, timed or not, include those on the perfect crystal, and the semilocal search for the defect's structures."]}}